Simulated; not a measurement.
{"formula": "CsRbFe2I8", "space_group": "C2/m", "property": "electric field gradients and quadrupole couplings", "method": {"name": "r²SCAN+U+rVV10 (U = 2.5 eV on Fe)", "program": "dft", "known_error": "In our tests on 74 crystals, none a known magnet or with a U, 83 quadrupole couplings lay typically 10% from the measured ones, but small ones can be far off, and in four salts with nearly degenerate d orbitals Fe's Mössbauer splittings were mostly 1.6 to 3 times too large."}, "notes": ["The gradients are for atoms at rest. Vzz is the tensor's principal value of largest size. A coupling is the size of eQVzz/h, for the isotope's tabulated quadrupole moment Q (Stone, IAEA, INDC(NDS)-0833, 2021). A site's number counts its element's sites in the structure's order.", "Spin–orbit coupling is left out, which can move the gradients at and beside I. In our tests it moved some heavy elements' by next to nothing, and Bi's in Bi₂Se₃ by over half.", "The gradients are those of the magnetic state, whose order, uneven filling of the orbitals or slight distortion can give a site a gradient or an asymmetry that the structure's symmetry forbids. Where it makes a site's atoms differ, the largest is given. An NQR line leaves out the hyperfine field of that order, which would split it.", "The remaining notes are on the crystal's structure and ground state.", "In our tests on five chlorides and bromides, the gap in r²SCAN with a U was up to 1.5 eV too narrow.", "With spin–orbit coupling a gap in r²SCAN+U+rVV10 is usually too narrow, so it needn't be nearer the real one than the gap without.", "r²SCAN+U+rVV10 can choose the wrong magnetic order, or give one to a crystal that really has none."], "caution": "The crystal's structure or ground state is in some doubt; see the notes after the results.", "structure": {"cell": {"a": 14.133, "b": 8.015, "c": 11.746, "beta": 124.66}, "sites": [["Cs", "2a", 0, 0, 0], ["Rb", "2d", 0, 0.5, 0.5], ["Fe", "4i", 0.2311, 0, 0.7922], ["I", "4i", 0.0158, 0, 0.6866], ["I", "4i", 0.359, 0, 0.0568], ["I", "8j", 0.2296, 0.2499, 0.3117]], "relaxed_in": "r²SCAN+U+rVV10 (U = 2.5 eV on Fe)", "starting_structure": "a calculated one from the Alexandria database"}, "values": {"sites": {"Cs": {"Vzz_1e21_V_per_m2": -5.8, "asymmetry": 0.0, "isotope": "133Cs", "quadrupole_coupling_size_MHz": 0.481, "highest_NQR_line_MHz": 0.103}, "Rb": {"Vzz_1e21_V_per_m2": 3.53, "asymmetry": 0.79, "isotope": "87Rb", "quadrupole_coupling_size_MHz": 11.4, "highest_NQR_line_MHz": 6.26}, "Fe": {"Vzz_1e21_V_per_m2": -1.21, "asymmetry": 0.76}, "I1": {"Vzz_1e21_V_per_m2": 33.4, "asymmetry": 0.1, "Vzz_axis": "towards a neighbouring Fe", "isotope": "127I", "quadrupole_coupling_size_MHz": 556, "highest_NQR_line_MHz": 166}, "I2": {"Vzz_1e21_V_per_m2": 29.7, "asymmetry": 0.02, "Vzz_axis": "towards a neighbouring Fe", "isotope": "127I", "quadrupole_coupling_size_MHz": 495, "highest_NQR_line_MHz": 148}, "I3": {"Vzz_1e21_V_per_m2": 33.7, "asymmetry": 0.13, "Vzz_axis": "towards a neighbouring Fe", "isotope": "127I", "quadrupole_coupling_size_MHz": 561, "highest_NQR_line_MHz": 168}}}, "ground_state": {"method": "r²SCAN+U+rVV10", "program": "dft", "energy_above_hull_meV_per_atom": 66, "magnetic_order": "antiferromagnetic"}, "notes_on_the_results": {"notes": ["By Löwdin's projections, I1's p orbital along the axis of Vzz holds 1.65 electrons, and the two across it 1.87 each on average; I2's p orbital along the axis of Vzz holds 1.69 electrons, and the two across it 1.88 each on average; I3's p orbital along the axis of Vzz holds 1.66 electrons, and the two across it 1.88 each on average. These counts move charge from anions to cations, so they compare only between sites with like neighbours, and to about 0.03 electron. In our tests such counts followed large changes of a gradient, but not always those of about 10%.", "The remaining notes are on the crystal's structure and ground state.", "The crystal's relaxation began in space group P-3m1 with 12 atoms in the primitive cell, and didn't keep that symmetry.", "The ground state's band edges weren't searched for again with spin–orbit coupling, so its gap with that may be too wide."]}, "run_times": {"this_property": ["r²SCAN+U+rVV10 single point with electric field gradients (24 atoms, 36 k-points, spin-polarised): 98 s on 16 vCPUs (Intel Xeon).", "r²SCAN+U+rVV10 single point (24 atoms, 36 k-points, spin-polarised): 2.8 min on 16 vCPUs (Intel Xeon).", "Together these used 71 vCPU-minutes."]}}